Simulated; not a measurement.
{"step": "CH3C(O)CHCCH2* → CH3CO* + CH2CCH*", "face": "IrSi(011)", "about": "Part of a network of reactions for the thermal atomic layer deposition of IrSi on itself. The slab was cut from the crystal at rev-vdW-DF2's lattice (a = 5.556, b = 3.295, c = 6.265 Å), and is 7.4 Å thick, with its lowest 50% of atoms held and Si outermost. In rev-vdW-DF2 it had the lowest surface energy, by only 1 to 3%, of 38 endings of 9 low-index faces that aren't polar, each in its smallest cell, at chemical potentials midway between those of the film's equilibria with its two neighbouring solids. In rev-vdW-DF2's tests of this slab with Cl, CO and an adatom, a finer k-mesh than the energies' moved an energy of adsorption by up to 0.03 eV (1.6%), and more held layers by 0.07 eV (4.1%), where the percentages are of those energies' mean size.", "method": "Plane-wave PAW DFT in our DFT code. rev-vdW-DF2 made the structures and vibrations, from starts that learned potentials proposed, and r²SCAN+rVV10, optB88-vdW and RPBE are single points on those structures. optB88-vdW is close kin to rev-vdW-DF2, so their agreement shows little, and RPBE has no dispersion, so it binds large fragments too weakly. A star marks what is adsorbed. Each fragment is alone in its cell on a clean face, where a film that grows is crowded and rough. Energies are electronic, with no zero-point energy unless they say so. The slab is Ir48Si48, with its lowest 48 atoms held, in a cell of 1.57 nm² by 25 Å, with a dipole correction. Its k-mesh is 2×2 shifted for structures and 2×2 shifted for energies, which are extrapolated from a Gaussian smearing of 0.2 eV. Each energy had a search for lower electronic states. rev-vdW-DF2's also tested for a magnet, and the other methods have spin only where it found one. Wavenumbers are with the slab held still, so by the reduced mass the stretch of a bond to one of its atoms is too low, by up to about half where that atom is much the lighter. Reactants and products are each at their lowest found, and apart, from runs that aren't among those timed here. Free molecules and solids were relaxed in rev-vdW-DF2 too, in cells and meshes of their own, and each method has one cutoff for them and the slab. Atoms count as bonded within 1.22 times the sum of their covalent radii plus 0.1 Å, and hollows of different stacking aren't told apart.", "search": "The learned potential PET-MAD began 18 scans and 40 guesses with the bonds half made, and refined the lowest, which it also tried at 24 other places. Another learned potential climbed from 32 copies of the lowest tops. DFT tried 2 of the lowest paths, and a lower one may exist. Moves between sites and conformers are taken to be faster than the step. One calculator jumped between all these structures, which is the likely cause of any warning on its trajectory's energy.", "known_errors": ["Against 15 barriers of small molecules on Ru, Rh, Ir and NiAl, derived from measurements (three are those of functionals that match molecular beams, one of them RPBE), the mean absolute error was 0.41 eV (46% of the mean size) in rev-vdW-DF2, 0.50 (55%) in r²SCAN+rVV10, 0.35 (39%) in optB88-vdW and 0.16 (18%) in RPBE. On average rev-vdW-DF2 put the 7 from the gas 0.56 eV (77%) too low, the 5 splittings on the surface 0.29 eV (31%) too low and the 3 recombinations 0.28 eV (22%) too high. In rev-vdW-DF2, 29 differences between them of over 0.2 eV (0.87 on average) were 58% off, and 86% had the right sign. So rev-vdW-DF2 missed our pass mark (0.2 eV and 25%, with differences under 50% off and 85% right in sign). RPBE met it. Trends between faces are barely tested. No measured case had a halogen, a precursor or a large ligand, or was on Mo or a silicide.", "A random 162 steps were searched again on PET-MAD alone, about three times as hard and from another seed. In rev-vdW-DF2 its top was over 0.1 eV lower (about 14% of a typical barrier) in 24, and that much higher in 11. Only 10 of the lower ones were converged saddles that lead to the products, and those were at most 0.5 eV lower.", "As a test of the program alone, VASP made r²SCAN+rVV10 single points on the same structures for 1099 steps of smaller fragments without spin. Its barriers differed from our DFT code's by a mean 0.004 eV (0.6% of their mean size), and by at most 0.03."], "outcome": "The top is a saddle that was converged on DFT's forces, with a negative curvature along its mode. DFT relaxations from its two sides gave the structures before and after it. Those could stop at 0.05 eV/Å, so either may be a shelf and no true minimum.", "top_above_the_reactants_eV": {"rev-vdW-DF2": 0.84, "r²SCAN+rVV10": 0.66, "optB88-vdW": 1.0, "RPBE": 1.06, "range": "0.40 eV, 45% of their mean size (0.34 eV without RPBE)"}, "top_above_the_free_molecule_eV": {"rev-vdW-DF2": -2.1, "r²SCAN+rVV10": -2.65, "optB88-vdW": -1.86, "RPBE": -0.48, "range": "2.17 eV, 122% of their mean size (0.79 eV without RPBE)", "signs": "agree"}, "reaction_energy_eV": {"rev-vdW-DF2": 0.27, "r²SCAN+rVV10": -0.1, "optB88-vdW": 0.52, "RPBE": 0.41, "range": "0.62 eV, 191% of their mean size (0.62 eV without RPBE)", "signs": "differ"}, "rates": {"about": "By transition-state theory, at kT/h over the highest in free energy of the top and the two sides, with no tunnelling, diffusion or count of equivalent paths. Where two fragments meet, a constant is per site, and is to be multiplied by both coverages. The adsorbate's atoms vibrate harmonically on a rigid slab, with imaginary modes and those under 50 cm⁻¹ raised to that, which understates the entropy of what is loosely bound.", "°C": [200, 300, 400], "forward": {"rev-vdW-DF2_zero_point_change_to_the_top_eV": -0.05, "rev-vdW-DF2_prefactor_over_the_top_at_300_°C_per_s": "1.2e+12", "log10_rate_constant_per_s": {"rev-vdW-DF2": [3.7, 5.2, 6.2], "r²SCAN+rVV10": [5.6, 6.7, 7.5], "optB88-vdW": [2.0, 3.8, 5.0], "RPBE": [1.3, 3.2, 4.5], "range": [4.3, 3.5, 3.0], "range_without_RPBE": [3.6, 2.9, 2.5]}}, "backward": {"rev-vdW-DF2_zero_point_change_to_the_top_eV": -0.02, "rev-vdW-DF2_prefactor_over_the_top_at_300_°C_per_s": "2.0e+12", "log10_rate_constant_per_s": {"rev-vdW-DF2": [6.5, 7.5, 8.2], "r²SCAN+rVV10": [4.5, 5.8, 6.8], "optB88-vdW": [7.4, 8.3, 8.9], "RPBE": [5.6, 6.8, 7.6], "range": [2.9, 2.5, 2.1], "range_without_RPBE": [2.9, 2.5, 2.1]}}, "from_the_gas": {"about": "Of an ideal gas that is trapped at every collision, and then either leaves or takes this step, on 15 sites a nm².", "collisions_per_site_and_s_at_10_Pa": [8900.0, 8100.0, 7500.0], "log10_chance_per_collision": {"rev-vdW-DF2": [0.0, 0.0, 0.0], "r²SCAN+rVV10": [0.0, 0.0, 0.0], "optB88-vdW": [0.0, 0.0, 0.0], "RPBE": [-3.1, -4.0, -4.5], "range": [3.1, 4.0, 4.5], "range_without_RPBE": [0.0, 0.0, 0.0]}}}, "in_rev-vdW-DF2": {"apart": {"CH3C(O)CHCCH2*": "C to 1 Si; C to 2 Ir; O to 1 Si", "CH3CO*": "C to 1 Ir and 1 Si; O to 1 Si", "CH2CCH*": "C to 1 Ir and 1 Si (×2); C to 1 Ir"}, "along_the_path": {"before": {"eV_against_the_top_on_the_structures_mesh": -0.58, "parting_C5–C7_Å": 1.56, "bonded": "C to 1 Ir; C to 1 Ir and 1 Si (×2); C to 1 Si; O to 1 Si"}, "top": {"eV_against_the_top_on_the_structures_mesh": 0.0, "parting_C5–C7_Å": 2.19, "bonded": "C to 1 Ir; C to 1 Ir and 1 Si (×2); C to 1 Si; O to 1 Si"}, "after": {"eV_against_the_top_on_the_structures_mesh": -0.48, "parting_C5–C7_Å": 3.24, "bonded": "C to 1 Ir; C to 1 Ir and 1 Si (×2); C to 1 Si; O to 1 Si"}}, "at_the_top": {"bonds_to_the_slab_Å": {"C1–Ir(s)": [2.21], "C4–Ir(s)": [2.03], "C4–Si(s)": [2.38], "C5–Si(s)": [1.86], "C7–Ir(s)": [2.1], "C7–Si(s)": [2.38], "O12–Si(s)": [1.74]}, "own_bonds_Å": {"C1–C4": 1.47, "C4–C5": 1.39, "C7–C8": 1.5, "C7–O12": 1.35}, "bader_charge_e": -1.54, "bader_charges_e": {"C1": -0.09, "C4": -0.18, "C5": -0.7, "C7": 0.5, "C8": 0.04, "O12": -1.3}, "work_function_eV": {"clean": 4.95, "with_it": 4.61}, "d_band_centre_of_the_bonded_atoms_when_clean_eV": -2.1, "largest_move_of_a_slab_atom_Å": 0.31, "wavenumbers_cm-1": "341i 138 166 179 229 257 296 353 407 420 437 487 547 647 649 714 808 914 966 990 1018 1030 1092 1110 1194 1338 1353 1385 1407 1408 2917 2921 2983 2992 3021 3026", "structure_Å": "C1 0.00 0.00 1.45; H2 0.75 0.39 2.16; H3 -0.41 -0.95 1.82; C4 -1.08 0.93 1.12; C5 -1.48 2.12 1.71; H6 -1.16 2.44 2.71; C7 -3.63 2.29 1.33; C8 -3.95 3.34 2.35; H9 -3.41 4.27 2.15; H10 -3.74 2.97 3.37; H11 -5.04 3.55 2.28; O12 -4.06 1.05 1.66; Ir(s) 0.88 -0.38 -0.54; Ir(s) -1.74 0.52 -0.75; Si(s) -1.47 3.03 0.08; Ir(s) -3.70 2.60 -0.74; Si(s) -4.02 0.29 0.10"}}, "notes": ["No barrier was sought between the gas and its adsorbed state."], "run_times": ["a search for a fragment's poses with the learned potential PET-MAD (108 atoms): 859 s on 16 vCPUs (AMD EPYC).", "a search for a step's saddles with the learned potential PET-MAD (108 atoms): 1,784 s on 16 vCPUs (Intel Xeon).", "rev-vdW-DF2 search for a saddle and its ends in our DFT code, with the learned potential PET-MAD choosing the steps (108 atoms): 1,412 s on 16 vCPUs (Intel Xeon).", "rev-vdW-DF2 relaxation of a slab in our DFT code (96 atoms): 55 s on 16 vCPUs (AMD EPYC).", "rev-vdW-DF2 single point on a slab in our DFT code, with a search for lower electronic states, 3 runs (96 to 108 atoms): 29 to 289 s each on 16 vCPUs (AMD EPYC).", "r²SCAN+rVV10 single point on a slab in our DFT code, with a search for lower electronic states, 2 runs (96 to 108 atoms): 116 to 177 s each on 16 vCPUs (AMD EPYC).", "optB88-vdW single point on a slab in our DFT code, with a search for lower electronic states, 2 runs (96 to 108 atoms): 31 to 56 s each on 16 vCPUs (AMD EPYC).", "RPBE single point on a slab in our DFT code, with a search for lower electronic states, 2 runs (96 to 108 atoms): 21 to 29 s each on 16 vCPUs (AMD EPYC).", "searches for saddles and their ends with a learned potential, and not DFT (108 atoms): 19 s on one shared H100.", "rev-vdW-DF2 force constants of an adsorbate by finite differences in our DFT code, 2 runs (108 atoms): 887 to 959 s each on 16 vCPUs (AMD EPYC)."]}